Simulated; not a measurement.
{"material": "amorphous Ti₇₈Hf₁₆Zr₆ oxide", "family": "optical oxide films and glasses", "design": {"base": "Ti", "second": "Hf", "second_percent": 16, "third": "Zr", "third_percent": 6, "fourth": null, "fourth_percent": 0}, "nominal_atomic_percent": {"Hf": 5.33, "O": 66.67, "Ti": 26.0, "Zr": 2.0}, "method": "One cell of this glass, which learned potentials quenched from the melt and DFT then relaxed. One cell's values scatter about the glass's. Springs kept the hot anions from pairing. So fast a quench leaves more disorder than a real glass has, and the composition may really crystallise or unmix. VASP then calculated the cells in r²SCAN+rVV10 at one k-point, without spin. A cell counts as relaxed if no force is over 0.15 eV/Å. A learned potential proposes how the ions follow a strain or a field, and directions in which it slides are pinned. That can leave one cell's modulus a fifth too high. The moduli are Voigt's averages, an upper bound. Neighbours are counted within 1.32 times the cation's usual distance to its three nearest anions, and their means are over the cations. The mean bond length averages each kind of bond's median. The formation energy is from the elements' crystals and molecules, whose runs had their own cutoff and k-meshes, with no correction. The electrons' responses are plain r²SCAN's. The spectrum is of independent electrons on a finer mesh, with the empty bands raised by HSE06's shift. Tauc's line is fitted where α is 30,000 to 200,000 per cm, and no gap is given where it ends well below the cells' lowest transitions. The index is at 633 nm, from ε∞ in a finite field, with that spectrum's dispersion.", "check_against_measurements": {"summary": "Against measurements on dense films and bulk glasses of oxides and oxynitrides, this method's mean error, and its root-mean-square error in a change, were: density 1% low and 5% (45 cases); Young's modulus 18% low and 21% (29 cases); index 1% high and 3% (34 cases); dielectric constant κ 3% low and 37% (76 cases); Tauc gap 13% low and 23% (31 cases, and 1 with no value). Over amorphous materials of all sorts, they were 1% high and 2% for 50 bond lengths, and 1% high and 13% for 53 coordination numbers. No formation energy or thermal conductivity was compared.", "properties": {"density": {"bar": "met", "least_change_taken_as_resolved": "12%"}, "Young's modulus": {"bar": "missed, with an error in a change of 21% (23% among films), against a bar of 11% and 64% for predicting no change", "least_change_taken_as_resolved": "26%"}, "refractive index": {"bar": "missed, with an error in a change of 4.1% among films, against a bar of 3.5% and 19% for predicting no change", "least_change_taken_as_resolved": "7%"}, "dielectric constant κ": {"bar": "missed, with an error in a change of 37% (45% among films), against a bar of 15% and 90% for predicting no change", "least_change_taken_as_resolved": "57%"}, "Tauc gap": {"bar": "missed, with an error in a change of 23%, against a bar of 9% and 39% for predicting no change", "least_change_taken_as_resolved": "26%"}, "mean bond length": {"bar": "missed, with an error in a change of 2.7% among films, against a bar of 2% and 22% for predicting no change", "least_change_taken_as_resolved": "4%"}, "mean coordination number": {"bar": "missed, with an error in a change of 13% (15% among films), against a bar of 10% and 69% for predicting no change", "least_change_taken_as_resolved": "17%"}}}, "atoms_in_the_cell": {"Hf": 5, "O": 66, "Ti": 26, "Zr": 2}, "density_g_per_cm3": 4.854, "youngs_modulus_gpa": 129.507, "mean_coordination": 5.788, "mean_bond_length_angstrom": 1.979, "formation_energy_ev_per_atom": -3.375, "bulk_modulus_gpa": 107.158, "shear_modulus_gpa": 49.865, "failures": [], "structure_from_the_learned_potential": {"cubic_cell_side_angstrom": 10.498, "positions_angstrom": {"Hf": [[8.398, 3.925, 4.171], [6.914, 1.757, 2.11], [6.865, 4.724, 6.818], [0.657, 8.188, 1.169], [9.776, 0.177, 3.041]], "O": [[5.809, 6.989, 9.161], [8.119, 9.912, 4.215], [5.988, 0.615, 3.573], [0.449, 1.823, 2.112], [0.202, 1.785, 10.186], [4.731, 7.46, 0.807], [1.272, 8.256, 7.766], [3.341, 0.102, 1.277], [4.075, 9.464, 9.444], [8.033, 5.689, 8.723], [8.449, 1.865, 3.666], [6.715, 6.754, 6.593], [0.382, 5.942, 0.912], [1.073, 9.941, 2.255], [3.962, 4.208, 0.043], [6.208, 0.207, 0.629], [2.77, 1.539, 3.648], [8.795, 10.433, 9.196], [6.659, 3.677, 2.869], [4.777, 2.197, 1.89], [10.364, 3.628, 4.688], [9.364, 8.985, 1.769], [1.084, 9.709, 10.249], [8.074, 2.344, 8.68], [4.986, 5.04, 5.915], [8.599, 0.862, 6.702], [6.895, 8.524, 1.858], [4.501, 2.363, 5.558], [3.024, 0.027, 6.216], [1.471, 3.988, 10.224], [5.393, 1.134, 8.649], [9.412, 4.084, 2.279], [0.124, 2.974, 7.504], [8.409, 6.43, 0.929], [6.36, 5.206, 0.527], [5.649, 7.161, 3.696], [1.607, 3.958, 2.319], [0.428, 0.257, 7.665], [3.134, 7.255, 4.437], [10.183, 7.738, 9.886], [0.265, 5.598, 8.284], [7.208, 3.071, 5.59], [6.621, 2.804, 0.397], [6.19, 0.726, 6.385], [8.867, 4.87, 6.213], [3.72, 7.304, 7.463], [2.21, 3.739, 5.176], [8.264, 5.873, 3.753], [2.788, 4.736, 7.815], [9.08, 8.184, 7.54], [2.932, 1.644, 10.05], [0.777, 8.945, 5.146], [3.333, 2.419, 7.665], [7.644, 8.277, 9.976], [2.556, 6.682, 9.72], [4.455, 9.279, 3.056], [4.13, 5.317, 2.356], [1.113, 6.107, 5.99], [0.204, 7.093, 3.195], [5.701, 8.946, 5.422], [9.278, 4.065, 10.238], [6.051, 3.969, 8.395], [0.47, 1.039, 4.682], [2.414, 7.345, 1.847], [8.571, 0.777, 1.449], [6.633, 9.318, 7.937]], "Ti": [[5.316, 4.129, 1.599], [6.338, 9.104, 3.776], [7.177, 0.546, 8.071], [6.602, 7.08, 0.508], [7.897, 9.626, 0.7], [1.886, 6.553, 7.9], [0.109, 3.356, 0.949], [1.229, 10.479, 5.992], [4.374, 1.124, 6.828], [1.556, 0.614, 0.743], [9.361, 5.969, 2.361], [4.114, 0.749, 2.846], [7.4, 7.71, 8.054], [10.297, 9.064, 8.541], [1.376, 2.763, 3.772], [3.59, 3.8, 6.3], [7.346, 3.875, 9.691], [9.632, 5.883, 9.703], [2.925, 3.383, 9.292], [9.825, 1.652, 8.54], [4.15, 7.519, 2.649], [4.565, 0.497, 10.23], [7.586, 1.094, 5.27], [1.292, 7.303, 4.63], [4.155, 7.664, 9.357], [0.089, 4.43, 6.428]], "Zr": [[4.843, 7.164, 5.711], [2.48, 5.395, 1.042]]}}, "structure_relaxed_by_dft": {"cubic_cell_side_angstrom": 10.491, "positions_angstrom": {"Hf": [[8.38, 3.921, 4.163], [6.909, 1.746, 2.118], [6.859, 4.727, 6.828], [0.669, 8.195, 1.17], [9.774, 0.179, 3.051]], "O": [[5.814, 6.98, 9.157], [8.124, 9.906, 4.213], [5.985, 0.604, 3.573], [0.438, 1.832, 2.119], [0.203, 1.794, 10.186], [4.73, 7.44, 0.805], [1.28, 8.252, 7.744], [3.346, 0.095, 1.274], [4.069, 9.453, 9.425], [8.025, 5.689, 8.716], [8.442, 1.861, 3.668], [6.703, 6.756, 6.598], [0.377, 5.906, 0.903], [1.082, 9.943, 2.257], [3.963, 4.195, 0.043], [6.2, 0.2, 0.629], [2.757, 1.546, 3.631], [8.807, 10.424, 9.199], [6.66, 3.669, 2.874], [4.771, 2.195, 1.909], [10.35, 3.635, 4.685], [9.365, 8.975, 1.767], [1.091, 9.712, 10.237], [8.062, 2.335, 8.684], [4.984, 5.03, 5.916], [8.601, 0.87, 6.714], [6.896, 8.51, 1.856], [4.503, 2.345, 5.546], [3.006, 0.025, 6.184], [1.475, 3.983, 10.202], [5.372, 1.141, 8.643], [9.407, 4.086, 2.281], [0.126, 2.976, 7.499], [8.417, 6.427, 0.916], [6.357, 5.194, 0.535], [5.645, 7.149, 3.691], [1.599, 3.966, 2.316], [0.428, 0.258, 7.664], [3.121, 7.278, 4.427], [10.201, 7.725, 9.886], [0.262, 5.593, 8.273], [7.193, 3.067, 5.597], [6.617, 2.793, 0.407], [6.19, 0.729, 6.397], [8.857, 4.866, 6.214], [3.72, 7.284, 7.454], [2.213, 3.736, 5.162], [8.253, 5.875, 3.747], [2.78, 4.725, 7.802], [9.085, 8.194, 7.543], [2.926, 1.643, 10.052], [0.733, 8.959, 5.129], [3.31, 2.401, 7.645], [7.654, 8.262, 9.97], [2.556, 6.678, 9.71], [4.46, 9.267, 3.043], [4.126, 5.307, 2.359], [1.122, 6.106, 5.98], [0.23, 7.082, 3.18], [5.701, 8.939, 5.416], [9.26, 4.061, 10.228], [6.034, 3.964, 8.401], [0.461, 1.057, 4.678], [2.413, 7.335, 1.829], [8.566, 0.769, 1.456], [6.628, 9.325, 7.956]], "Ti": [[5.303, 4.112, 1.614], [6.347, 9.088, 3.771], [7.165, 0.573, 8.074], [6.604, 7.068, 0.502], [7.911, 9.619, 0.695], [1.889, 6.548, 7.892], [0.107, 3.372, 0.941], [1.207, 10.484, 5.984], [4.358, 1.107, 6.819], [1.558, 0.63, 0.746], [9.357, 5.971, 2.362], [4.106, 0.733, 2.851], [7.399, 7.725, 8.044], [10.31, 9.061, 8.55], [1.362, 2.766, 3.764], [3.591, 3.782, 6.281], [7.327, 3.879, 9.702], [9.625, 5.884, 9.69], [2.929, 3.382, 9.272], [9.824, 1.662, 8.534], [4.142, 7.509, 2.638], [4.561, 0.49, 10.228], [7.584, 1.097, 5.278], [1.283, 7.318, 4.633], [4.156, 7.656, 9.34], [0.089, 4.438, 6.417]], "Zr": [[4.842, 7.148, 5.694], [2.475, 5.381, 1.039]]}}, "run_times": ["melt and quench on the learned potential PET-MAD-S 1.6 (with VASP's single points, to correct its pressure), 6 runs (99 to 102 atoms): 6,314 to 12,622 s each on 4 vCPUs (AMD EPYC).", "r²SCAN+rVV10 relaxation in VASP, 6 runs (99 to 102 atoms): 418 to 2,567 s each on 16 vCPUs (AMD EPYC, Intel Xeon).", "r²SCAN response to a field in VASP, 4 runs (99 to 102 atoms): 924 to 2,226 s each on 16 vCPUs (AMD EPYC, Intel Xeon).", "r²SCAN+rVV10 force constants in VASP, 4 runs (99 to 102 atoms): 579 to 912 s each on 16 vCPUs (AMD EPYC, Intel Xeon).", "r²SCAN+rVV10 elastic constants in VASP, 6 runs (99 to 102 atoms): 1,391 to 4,334 s each on 16 vCPUs (AMD EPYC, Intel Xeon).", "HSE06 levels in VASP, 4 runs (99 to 102 atoms): 203 to 434 s each on 16 vCPUs (AMD EPYC, Intel Xeon).", "r²SCAN optical spectrum in VASP, 4 runs (99 to 102 atoms): 825 to 1,357 s each on 16 vCPUs (AMD EPYC, Intel Xeon)."]}